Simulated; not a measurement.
{"formula": "InSbS", "space_group": "C2/m", "property": "electronic permittivity and Born charges", "method": {"name": "HSE06 perturbation theory, with the ions held, on the structure from r²SCAN+rVV10", "program": "dft", "known_error": "In our tests of HSE06 on 19 crystals without moments, the electronic permittivity was typically 2% from the measured one, and at worst 35% too low."}, "notes": ["Those differ slightly, which adds to the error of any difference between the runs, and can by itself fail a check.", "The indices and the reflectance, at normal incidence, hold well below the gap and above the vibrations, and the polarisability is by Clausius and Mossotti's relation. A single permittivity is a mean over directions, and the single index and the reflectance follow from the mean electronic permittivity. The principal indices are listed lowest first, and the birefringence is their spread.", "Tensors have x along a and y in the plane of a and b, and a Born tensor is that of the atom at its site's listed position, with a row for each direction of the field.", "The structure's stability wasn't tested in HSE06.", "The values leave out spin–orbit coupling.", "The remaining notes are on the crystal's structure and ground state.", "Without spin–orbit coupling, a narrow gap in r²SCAN+rVV10 of a compound of Sb, Te, Hg or Tl can be too wide as well as too narrow."], "caution": "Some of these results are doubtful; see the notes after them.", "values": {"electronic_permittivity": 7.99, "refractive_index": 2.83, "principal_refractive_indices": [2.486, 2.962, 3.001], "birefringence": 0.515, "reflectance_below_the_gap": 0.228, "electronic_polarisability_Å3_per_formula_unit": 14.8, "electronic_permittivity_tensor": [[6.3, 0, -0.53], [0, 9.01, 0], [-0.53, 0, 8.66]], "born_charges_e": [{"site": "In", "mean": 2.58, "tensor": [[2.09, 0, -0.37], [0, 2.94, 0], [-1.09, 0, 2.72]]}, {"site": "Sb", "mean": -0.06, "tensor": [[0.13, 0, 0.17], [0, 0, 0], [0.17, 0, -0.31]]}, {"site": "S", "mean": -2.52, "tensor": [[-2.22, 0, 0.2], [0, -2.94, 0], [0.92, 0, -2.41]]}]}, "structure": {"cell": {"a": 12.235, "b": 3.984, "c": 7.87, "beta": 112.81}, "sites": [["In", "4i", 0.176, 0, 0.1063], ["Sb", "4i", 0.1584, 0, 0.448], ["S", "4i", 0.3891, 0, 0.1122]], "relaxed_in": "r²SCAN+rVV10", "starting_structure": "a calculated one from the Alexandria database"}, "ground_state": {"method": "r²SCAN+rVV10", "program": "dft", "energy_above_hull_meV_per_atom": 57, "magnetic_order": "none"}, "notes_on_the_results": {"notes": ["Light that passes straight through the layers has indices of 2.941 and 3.001, which differ by 0.060.", "Where the gap without exact exchange is narrow or closed, as it is here, HSE06's electronic permittivity can be far off.", "The remaining notes are on the crystal's structure and ground state.", "The crystal lies 57 meV per atom above another structure of this formula, one from our own calculations in space group Pnma."]}, "run_times": {"this_property": ["HSE06 single point (6 atoms, 30 k-points): 10 s on 16 vCPUs (AMD EPYC).", "HSE06 DFPT permittivity and Born charges with their ground state (6 atoms, 30 k-points): 6.0 min on 16 vCPUs (AMD EPYC).", "HSE06 DFPT permittivity and Born charges with their ground state (6 atoms, 108 k-points, 896-point k-mesh for the field's response in a reduced basis, 1,800-point k-mesh for the sum of the electric susceptibility, 12-point k-mesh for the exact exchange in that response): 19 min on 32 vCPUs (AMD EPYC).", "r²SCAN DFPT permittivity and Born charges with their ground state (6 atoms, 30 k-points): 75 s on 4 vCPUs (AMD EPYC).", "r²SCAN DFPT permittivity and Born charges with their ground state (6 atoms, 108 k-points, further k-points of its own for the field's response): 33 s on 16 vCPUs (AMD EPYC).", "Together these used 12 vCPU-hours."]}}